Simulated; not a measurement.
{"formula": "Y2Ru", "space_group": "P-62m", "property": "Mössbauer parameters", "of": {"nucleus": "99Ru"}, "method": {"name": "r²SCAN", "program": "dft", "known_error": "In our tests its isomer shifts missed 11 measured ones by 0.06 mm/s on average, of a range of 1.9."}, "notes": ["The parameters are for atoms at rest. Velocities are for the γ ray of 89.4 keV. The coupling is eQVzz, for the excited level's tabulated quadrupole moment Q of +231 mb (Stone, IAEA, INDC(NDS)-0833, 2021). A site's number counts its element's sites in the structure's order.", "The isomer shift is against Ru metal, from the density at the nucleus by a straight line that is fitted to the measured shifts of 11 sites. Four of those are complex ions, which we calculated in salts of our own choice. We haven't compared this nucleus's calculated couplings with measured ones."], "caution": "The crystal's structure or ground state is in some doubt; see the notes after the results.", "values": {"sites": {"Ru1": {"isomer_shift_mm_per_s": 0.24, "quadrupole_coupling_mm_per_s": 0.63, "Vzz_1e21_V_per_m2": 8.13, "asymmetry": 0, "Vzz_axis": "along c"}, "Ru2": {"isomer_shift_mm_per_s": 0.14, "quadrupole_coupling_mm_per_s": -0.05, "Vzz_1e21_V_per_m2": -0.59, "asymmetry": 0, "Vzz_axis": "along c"}}, "mean_isomer_shift_mm_per_s": 0.17}, "structure": {"cell": {"a": 7.645, "c": 4.24}, "sites": [["Y", "3f", 0.4128, 0, 0], ["Y", "3g", 0.7431, 0, 0.5], ["Ru", "1a", 0, 0, 0], ["Ru", "2d", "1/3", "2/3", 0.5]], "relaxed_in": "r²SCAN", "starting_structure": "a calculated one from the Alexandria database"}, "ground_state": {"method": "r²SCAN", "program": "dft", "energy_above_hull_meV_per_atom": 61, "magnetic_order": "none"}, "notes_on_the_results": {"notes": ["By Löwdin's projections, Ru1's d orbitals hold 7.63 electrons, and dxy + dx²−y² − (dxz + dyz)/2 − dz² is −0.02, with z along the axis of Vzz; Ru2's d orbitals hold 7.66 electrons, and dxy + dx²−y² − (dxz + dyz)/2 − dz² is +0.05, with z along the axis of Vzz. These counts move charge from anions to cations, so they compare only between sites with like neighbours, and to about 0.03 electron. A positive imbalance makes Vzz more positive, but uneven p orbitals, which aren't counted, often outweigh it.", "The remaining notes are on the crystal's structure and ground state.", "Another structure of this formula, one from Alexandria in space group I4/mcm, lies 30 meV per atom below the crystal."]}, "run_times": {"this_property": ["r²SCAN single point with electric field gradients (9 atoms, 2,299 k-points): 36 s on 16 vCPUs (Intel Xeon).", "r²SCAN single point with electric field gradients (9 atoms, 1,215 k-points): 88 s on 4 vCPUs (Intel Xeon).", "r²SCAN single point (9 atoms, 588 k-points): 71 s on 4 vCPUs (Intel Xeon).", "Together these used 20 vCPU-minutes."]}}